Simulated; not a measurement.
{"formula": "YRu2Ge2B", "space_group": "P4/mmm", "property": "relaxed structure and formation energy", "method": {"name": "r²SCAN", "program": "dft", "known_error": "On alloys and other crystals with few anions or none in our tests, it missed measured formation enthalpies by 0.05 eV per atom and volumes by 1.5% on average. Its competing phases and elements may have used any of our builds. Put on one zero, their energies agreed within 0.13 meV per atom in nine of ten, but about one magnetic run in fifty ended in another state."}, "notes": ["A learned potential took the relaxation's first steps, and DFT finished it. No distortion of lower symmetry was looked for, except any that an order of spins or orbitals brings, so the crystal may be unstable against one.", "The hull is built from a list of measured and predicted phases of these elements, in the same method. Most of those were relaxed by a learned potential and then loosely by DFT, which in a few left the potential's cell as it was.", "In our tests the cohesive energies of 22 transition metals missed by 0.4 eV per atom on average, and a compound carries its elements' errors in proportion.", "The states at the Fermi level are averaged over about 0.1 eV.", "Our list of phases has no other structure of this formula, so none was compared."], "structure": {"cell": {"a": 4.135, "c": 5.447}, "sites": [["Y", "1a", 0, 0, 0], ["Ru", "2e", 0, 0.5, 0.5], ["Ge", "2h", 0.5, 0.5, 0.2213], ["B", "1b", 0, 0, 0.5]], "relaxed_in": "r²SCAN", "before_relaxation": {"source": "a calculated one from the Alexandria database", "space_group": "P4/mmm", "cell": {"a": 4.163, "c": 5.485}, "sites": [["Y", "1a", 0, 0, 0], ["Ru", "2e", 0, 0.5, 0.5], ["Ge", "2h", 0.5, 0.5, 0.2214], ["B", "1b", 0, 0, 0.5]]}}, "values": {"formation_energy_eV_per_atom": -0.56, "energy_above_hull_meV_per_atom": 91, "cohesive_energy_eV_per_atom": 5.67, "band_gap_eV": 0.0, "states_at_fermi_level_per_eV_per_atom": 0.41, "unenhanced_sommerfeld_coefficient_mJ_per_K2_per_mol_of_atoms": 0.97, "density_g_per_cm3": 7.97, "volume_Å3_per_atom": 15.52, "magnetic_order": "none", "dimensions_of_bonding": 3, "is_polar": false, "nearest_neighbours_Å": {"Ru–B": 2.07, "Ge–Ge": 2.41, "Y–B": 2.72}, "neighbours": {"Y": "2 B at 2.72 Å (180° apart), 8 Ge at 3.16 Å and 8 Ru at 3.42 Å", "Ru": "2 B at 2.07 Å (180° apart), 4 Ge at 2.56 Å, 4 Ru at 2.92 Å and 4 Y at 3.42 Å", "Ge": "1 Ge at 2.41 Å, 4 Ru at 2.56 Å and 4 Y at 3.16 Å [1 more Ge at 3.04 Å]", "B": "4 Ru at 2.07 Å and 2 Y at 2.72 Å [BRu₄Y₂ octahedron]"}, "lowest_mixture_of_other_formulas": [{"formula": "YRu2Ge2", "space_group": "I4/mmm", "share_of_atoms": 0.542, "formation_energy_eV_per_atom": -0.705, "structure_is_from": "the Materials Project"}, {"formula": "YRuB4", "space_group": "Pbam", "share_of_atoms": 0.25, "formation_energy_eV_per_atom": -0.687, "structure_is_from": "the Materials Project"}, {"formula": "Ru2Ge3", "space_group": "Pbcn", "share_of_atoms": 0.125, "formation_energy_eV_per_atom": -0.326, "structure_is_from": "the Materials Project"}, {"formula": "Y2Ru3Ge5", "space_group": "Ibam", "share_of_atoms": 0.083, "formation_energy_eV_per_atom": -0.677, "structure_is_from": "the Materials Project"}], "energy_above_that_mixture_meV_per_atom": 91}, "notes_on_the_results": {"notes": ["The formation energy is relative to hcp Y (ferromagnetic in r²SCAN, unlike the real metal; the moments lower that metal by about 40 meV per Y atom), hcp Ru, diamond Ge and α-rhombohedral B.", "No lower state came from starting with parallel spins."]}, "run_times": {"relaxation_and_ground_state": ["The learned potential PET-MAD, first guess at the structure, which DFT may not use (6 atoms): 16 s on 4 vCPUs (AMD EPYC).", "r²SCAN single point, 5 runs (6 atoms): from 4 s (360 k-points, light settings) to 11 s (360 k-points, spin-polarised, light settings) on 4 vCPUs, summing to 31 s.", "r²SCAN relaxation (6 atoms, 392 k-points, 5 steps): 7 s on 4 vCPUs (AMD EPYC).", "r²SCAN single point with band energies (6 atoms, 490 k-points, bands at 228 k-points): 16 s on 4 vCPUs (Intel Xeon).", "Together these used 4.7 vCPU-minutes."]}}